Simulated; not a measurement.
{"conductor": "WC (WC type)", "space_group": "P-6m2 (187)", "shape": "a free-standing (0001) film with both faces ending in W", "atoms_in_the_bare_cut's_repeat": "W5C4", "nominal_thickness_nm_at_r²SCAN's_lattice": 1.28, "series": ["The (0001) films of WC (WC type) with both faces ending in W", "Conductors' bare films of about 1.15 nm in thickness"], "about": "The ballistic conductance counts the channels that are open along the current, with the atoms at rest. It's the most that this perfect periodic structure could pass, with ideal contacts, and isn't a resistivity: a real line conducts far less once it's longer than a mean free path, and roughness can scatter its surface's states most.", "method": "Plane-wave PAW DFT in VASP, in r²SCAN, PBEsol, RPBE and PBEsol+SOC, at 450 eV, with the datasets C and W_sv, about 15 Å of vacuum and no dipole correction. The structure is r²SCAN's, and in PBEsol and RPBE it's scaled evenly to that method's own bulk volume, without being relaxed again. PBEsol+SOC adds spin–orbit coupling to PBEsol's converged potential, without further self-consistency. The self-consistent run, which gives the work function, has a Gaussian smearing of 0.06 eV, and k-points that span 60 Å or more. In its fixed potential we took the bands and their slopes at 418 k-points in r²SCAN, on a mesh that is 2 times as fine near the Fermi level. Our own script then continued each level linearly across its cell of that mesh, found the chemical potential at 300 K, and averaged the number of open channels over the electrons' energies. The bulk's values are calculated likewise, along the same direction. The nominal thickness is that of a layer that holds the conductor's atoms at the bulk's mean volume for an atom. The excess energy is at 0 K, over as much of the bulk crystal as its atoms make, with the rest as W metal. That is a lower bound, as the conductor may form a richer compound before it can stand beside that element. 1 fΩ m² is 10⁻¹⁵ Ω m², and one quantum is 77.5 µS.", "structure_found_by": "It's a flat cut through the crystal. It keeps r²SCAN's bulk lattice along its plane, in the shortest repeat. PBEsol relaxed all its atoms, both as cut and from a shaken start with no symmetry. The shaken one ended no lower, to within 5 meV, so r²SCAN then relaxed the other. Longer repeats and other packings weren't searched, so it needn't be the lowest form, and a real film might reconstruct or break up. r²SCAN's relaxation has 0.1 eV of smearing, and k-points that span 40 Å or more. With those it also tried a start with parallel moments and one with mixed signs. No moment of 0.1 μB stayed that lowers the cell by 3 meV, so the final runs start with no spin.", "tests": "Our sums gave free electrons' exact conductance within 1% in one, two and three dimensions, but they can miscount at a node or a small gap, usually upwards, unless the mesh there is very fine. Several metals' bulk conductances are within about 1% of those that a second code, our DFT code, gave by another method, and CoSi's and CuAl2's within 3%. A finer mesh moved most tested bulks' by at most about 1%. In seven films, of Cu, Ru, Mo, NiAl, MoP, CoSi and NbAs, a cutoff of 600 eV, 5 Å more vacuum, denser k-points or a finer mesh for the bands moved r²SCAN's conductance by at most 1.1%, its excess energy by 0.4% and its work function by 0.03 eV (0.7%). ", "lab_check": "The conductance hasn't been checked against measurements. The work functions missed our check, on 24 clean faces of ten elements, in films of 1.5 nm or more, against Derry, Kern and Worth's recommended values (as arXiv:1902.07811 quotes them). On average r²SCAN's were 0.28 eV (5.9%) off, PBEsol's 0.20 eV (4.2%) and RPBE's 0.41 eV (8.7%), mostly too low, where our mark was 5%. Their changes between faces were 38 to 43% off, against a mark of 35%, though about 89% had the right sign.", "results": {"r²SCAN": {"ballistic_conductance_along": {"[11-20]": {"in_quanta_of_2e2_over_h_per_nm_of_width": 6.51, "per_area_of_the_cross_section_per_fOhm_m2": 0.394, "the_bulk's_per_fOhm_m2": 0.264, "over_the_bulk's": 1.49, "quanta_with_the_chemical_potential_shifted_by_eV": {"-0.2": 7.37, "-0.1": 7.08, "+0.1": 5.79, "+0.2": 5.27}, "conductivity_over_the_bulk's_if_all_states_had_one_lifetime": 1.48}, "[1-100]": {"in_quanta_of_2e2_over_h_per_nm_of_width": 6.49, "per_area_of_the_cross_section_per_fOhm_m2": 0.394, "the_bulk's_per_fOhm_m2": 0.264, "over_the_bulk's": 1.49, "quanta_with_the_chemical_potential_shifted_by_eV": {"-0.2": 7.33, "-0.1": 7.05, "+0.1": 5.79, "+0.2": 5.29}, "conductivity_over_the_bulk's_if_all_states_had_one_lifetime": 1.48}}, "density_of_states_at_the_chemical_potential_per_eV_and_atom_of_the_conductor": 0.174, "the_bulk's_density_of_states": 0.135, "work_function_eV": 5.12, "excess_energy_eV_per_atom": 0.363, "excess_energy_per_nominal_surface_J_m2": 3.55}, "PBEsol": {"lengths_scaled_by": 0.9952, "ballistic_conductance_along": {"[11-20]": {"in_quanta_of_2e2_over_h_per_nm_of_width": 6.99, "per_area_of_the_cross_section_per_fOhm_m2": 0.426, "the_bulk's_per_fOhm_m2": 0.303, "over_the_bulk's": 1.4, "quanta_with_the_chemical_potential_shifted_by_eV": {"-0.2": 7.95, "-0.1": 7.53, "+0.1": 6.8, "+0.2": 6.53}, "conductivity_over_the_bulk's_if_all_states_had_one_lifetime": 1.44}, "[1-100]": {"in_quanta_of_2e2_over_h_per_nm_of_width": 6.99, "per_area_of_the_cross_section_per_fOhm_m2": 0.426, "the_bulk's_per_fOhm_m2": 0.303, "over_the_bulk's": 1.4, "quanta_with_the_chemical_potential_shifted_by_eV": {"-0.2": 7.9, "-0.1": 7.5, "+0.1": 6.84, "+0.2": 6.66}, "conductivity_over_the_bulk's_if_all_states_had_one_lifetime": 1.44}}, "density_of_states_at_the_chemical_potential_per_eV_and_atom_of_the_conductor": 0.195, "the_bulk's_density_of_states": 0.15, "work_function_eV": 5.01, "excess_energy_eV_per_atom": 0.369, "excess_energy_per_nominal_surface_J_m2": 3.64}, "RPBE": {"lengths_scaled_by": 1.0065, "ballistic_conductance_along": {"[11-20]": {"in_quanta_of_2e2_over_h_per_nm_of_width": 6.66, "per_area_of_the_cross_section_per_fOhm_m2": 0.401, "the_bulk's_per_fOhm_m2": 0.275, "over_the_bulk's": 1.46, "quanta_with_the_chemical_potential_shifted_by_eV": {"-0.2": 7.62, "-0.1": 7.27, "+0.1": 6.18, "+0.2": 5.84}, "conductivity_over_the_bulk's_if_all_states_had_one_lifetime": 1.48}, "[1-100]": {"in_quanta_of_2e2_over_h_per_nm_of_width": 6.65, "per_area_of_the_cross_section_per_fOhm_m2": 0.401, "the_bulk's_per_fOhm_m2": 0.275, "over_the_bulk's": 1.46, "quanta_with_the_chemical_potential_shifted_by_eV": {"-0.2": 7.58, "-0.1": 7.24, "+0.1": 6.2, "+0.2": 5.91}, "conductivity_over_the_bulk's_if_all_states_had_one_lifetime": 1.48}}, "density_of_states_at_the_chemical_potential_per_eV_and_atom_of_the_conductor": 0.189, "the_bulk's_density_of_states": 0.151, "work_function_eV": 4.84, "excess_energy_eV_per_atom": 0.324, "excess_energy_per_nominal_surface_J_m2": 3.14}, "PBEsol+SOC": {"lengths_scaled_by": 0.9952, "ballistic_conductance_along": {"[11-20]": {"in_quanta_of_2e2_over_h_per_nm_of_width": 7.04, "per_area_of_the_cross_section_per_fOhm_m2": 0.429, "the_bulk's_per_fOhm_m2": 0.298, "over_the_bulk's": 1.44, "quanta_with_the_chemical_potential_shifted_by_eV": {"-0.2": 7.71, "-0.1": 7.44, "+0.1": 7.33, "+0.2": 7.09}, "conductivity_over_the_bulk's_if_all_states_had_one_lifetime": 1.46}, "[1-100]": {"in_quanta_of_2e2_over_h_per_nm_of_width": 7.05, "per_area_of_the_cross_section_per_fOhm_m2": 0.429, "the_bulk's_per_fOhm_m2": 0.298, "over_the_bulk's": 1.44, "quanta_with_the_chemical_potential_shifted_by_eV": {"-0.2": 7.65, "-0.1": 7.41, "+0.1": 7.37, "+0.2": 7.13}, "conductivity_over_the_bulk's_if_all_states_had_one_lifetime": 1.46}}, "density_of_states_at_the_chemical_potential_per_eV_and_atom_of_the_conductor": 0.21, "the_bulk's_density_of_states": 0.156}}, "agreement_on_the_conductance_per_area": {"[11-20]": {"range_across_methods_as_percent_of_their_mean": 8, "it_is": "above the bulk's in every method"}, "[1-100]": {"range_across_methods_as_percent_of_their_mean": 9, "it_is": "above the bulk's in every method"}}, "inside_the_film": {"about": "In r²SCAN. The shares of the conductance along [11-20] weigh each state by its projections on the atoms' spheres, which favour d orbitals.", "layers": 9, "spacings_of_the_top_layers_in_the_bulk_and_here_A": [[1.42, 1.355], [1.42, 1.443], [1.42, 1.416]], "percent_of_the_conductance_by_layer_from_the_top": [["W", 28.2], ["C", 3.1], ["W", 11.8], ["C", 1.2], ["W", 11.3], ["C", 1.2], ["W", 11.8], ["C", 3.1], ["W", 28.2]]}, "structure_in_r²SCAN": {"repeat_A": [[2.9164, 0.0, 0.0], [1.4582, 2.5256, 0.0]], "currents'_directions": {"[11-20]": [1.0, 0.0, 0.0], "[1-100]": [0.0, -1.0, 0.0]}, "atoms_A": [["W", 0.0, 0.0, 7.561], ["C", 1.458, 0.842, 8.916], ["W", 0.0, 0.0, 10.36], ["C", 1.458, 0.842, 11.776], ["W", 0.0, 0.0, 13.2], ["C", 1.458, 0.842, 14.624], ["W", 0.0, 0.0, 16.04], ["C", 1.458, 0.842, 17.484], ["W", 0.0, 0.0, 18.839]]}, "run_times": ["r²SCAN relaxation of a bulk crystal, in VASP, 4 runs (1 to 2 atoms): 13 to 41 s each on 16 vCPUs (AMD EPYC, Intel Xeon).", "r²SCAN bands of a bulk crystal, in VASP (2 atoms): 1,062 s on 16 vCPUs (AMD EPYC).", "PBEsol relaxation of a bulk crystal, in VASP, 4 runs (1 to 2 atoms): 5 to 50 s each on 16 vCPUs (AMD EPYC, Intel Xeon).", "PBEsol bands of a bulk crystal, in VASP (2 atoms): 257 s on 16 vCPUs (AMD EPYC).", "RPBE relaxation of a bulk crystal, in VASP, 4 runs (1 to 2 atoms): 10 to 38 s each on 16 vCPUs (AMD EPYC, Intel Xeon).", "RPBE bands of a bulk crystal, in VASP (2 atoms): 310 s on 16 vCPUs (AMD EPYC).", "PBEsol bands with spin–orbit coupling of a bulk crystal, in VASP (2 atoms): 1,563 s on 16 vCPUs (AMD EPYC).", "PBEsol relaxation of a film, in VASP, 2 runs (9 atoms): 82 to 407 s each on 16 vCPUs (AMD EPYC, Intel Xeon).", "r²SCAN relaxation of a film, in VASP (9 atoms): 283 s on 16 vCPUs (AMD EPYC).", "r²SCAN single point of a film, in VASP, 2 runs (9 atoms): 156 to 208 s each on 16 vCPUs (Intel Xeon).", "r²SCAN bands of a film, in VASP (9 atoms): 975 s on 16 vCPUs (Intel Xeon).", "r²SCAN single point of a bulk crystal, in VASP, 2 runs (1 to 2 atoms): 15 to 33 s each on 16 vCPUs (AMD EPYC, Intel Xeon).", "PBEsol bands of a film, in VASP (9 atoms): 546 s on 16 vCPUs (Intel Xeon).", "PBEsol single point of a bulk crystal, in VASP, 2 runs (1 to 2 atoms): 16 to 19 s each on 16 vCPUs (AMD EPYC, Intel Xeon).", "RPBE bands of a film, in VASP (9 atoms): 549 s on 16 vCPUs (Intel Xeon).", "RPBE single point of a bulk crystal, in VASP, 2 runs (1 to 2 atoms): 11 to 18 s each on 16 vCPUs (AMD EPYC, Intel Xeon).", "PBEsol bands with spin–orbit coupling of a film, in VASP (9 atoms): 3,380 s on 16 vCPUs (AMD EPYC)."]}